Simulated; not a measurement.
{"material": "Al0.83Sc0.17N with compensating vacancies on 4.17% of the cation sites and compensating vacancies on 4.17% of the N sites, stress-free", "series": ["Wurtzites with 2 anion vacancies and 2 cation vacancies, in a cell of 48 formula units, stress-free: the host changes", "Al0.83Sc0.17N with n anion vacancies and n cation vacancies, in a cell of 48 formula units, stress-free: the number n changes"], "method": "Plane-wave PAW DFT in our DFT code, with static nuclei, in a neutral periodic cell of 48 formula units, Al38Sc8N46. Structures were searched with the learned potential PET-MAD, which also proposed the steps, and relaxed on r²SCAN+rVV10's forces at the k-point (¼, ¼, ¼). Values in r²SCAN, PBEsol and LDA are each relaxed again in that functional, on its own lattice, and HSE06's are single points on the r²SCAN+rVV10 structures. Energies, gaps and charges are taken on four k-points that include Γ, after a search for lower electronic states, which also tries spin in the main method, and in the others if the gap is narrow. A gap is between the last filled and the first empty level there, a defect's included. The smooth cutoff is centred at 570 eV, or 510 eV in HSE06. The cell's size and c/a are free, and it keeps its hexagonal or cubic shape. The cations are in one fixed quasi-random arrangement. Coordinations are Hoppe's effective ones, with their weighted bond lengths. PET-MAD tried each compensating vacancy or guest anion on each site in turn, separately in each stress-free phase. The layered structure is the wurtzite's own cell, relaxed with each column's mean buckling held at zero, so it needn't be a minimum. Rock salt and zinc blende have a quasi-random arrangement of their own. Two cells' levels are lined up by the mean electrostatic potential at their N atoms. There is no vibrational, surface or interface energy.", "known_errors": ["The checks against measurements give mean differences, for r²SCAN+rVV10 unless another method is named. Our marks were set beforehand. A value's is in brackets, and changes between compositions or stresses have to be within 50% of their size, with 80% going the right way.", "The lattice constant a, against AlScN and GaScN films: 0.8% off on 13 values (mark 1%); the changes are 31% off; 9 of 9 go the right way. This met our marks.", "The ratio c/a, against AlScN, AlBN, GaScN and ZnMgO films: 0.9% off on 20 values (mark 1.5%); the changes are 33% off; 12 of 12 go the right way. This met our marks.", "The HSE06 gap, against AlScN, AlBN, AlYN and ZnMgO films: 12% off on 13 values (mark 10%); the changes are 39% off; 7 of 8 go the right way. This missed our marks.", "The dopant's share past which rock salt is lower than wurtzite, against where it first appears in films: 33% off on 4 values (mark 25%). This missed our marks. It's 49% against 35 to 40% in AlScN, 37% against 58% in ZnMgO, and 19% against 30% in AlCrN.", "Other dopants weren't checked, nor the effects of vacancies or strain.", "VASP's r²SCAN+rVV10 differs by 1% on 7 energies (of 339 meV per formula unit on average).", "In undoped crystals, on 33 energies (of 350 meV per formula unit on average), the differences from the RPA are 3% for r²SCAN+rVV10, 5% for r²SCAN, 9% for PBEsol, 6% for LDA and 4% for HSE06.", "A doped cell's stress-free phases are searched twice, the second time harder. So a lower form may remain.", "Another quasi-random arrangement of the dopants changed 36 energies between phases by 5% on average, and 27 meV per formula unit at most."], "energy_over_the_wurtzite_phase_meV_per_formula_unit": {"layered hexagonal (held flat)": {"r²SCAN+rVV10": 77.0, "r²SCAN": 86.8, "PBEsol": 48.8, "LDA": 41.8, "HSE06": 77.0, "methods_agree_on_the_sign": "yes"}, "rock salt": {"r²SCAN+rVV10": 112.0, "r²SCAN": 152.4, "PBEsol": 37.4, "LDA": 17.7, "HSE06": 114.1, "methods_agree_on_the_sign": "yes"}, "zinc blende": {"r²SCAN+rVV10": 71.0, "r²SCAN": 70.5, "PBEsol": 69.8, "LDA": 72.4, "HSE06": 75.0, "methods_agree_on_the_sign": "yes"}}, "lowest_of_these": {"r²SCAN+rVV10": "wurtzite", "r²SCAN": "wurtzite", "PBEsol": "wurtzite", "LDA": "wurtzite", "HSE06": "wurtzite"}, "changes": {"from": "AlN with Sc on 16.7% of the cation sites, stress-free", "the layered hexagonal (held flat) phase's energy over the wurtzite phase's, in meV per formula unit": {"r²SCAN+rVV10": -65.7, "r²SCAN": -66.5, "PBEsol": -56.5, "LDA": -56.2, "HSE06": -63.6, "methods_agree_on_the_sign": "yes"}, "the rock salt phase's energy over the wurtzite phase's, in meV per formula unit": {"r²SCAN+rVV10": -94.4, "r²SCAN": -97.7, "PBEsol": -81.0, "LDA": -81.9, "HSE06": -90.2, "methods_agree_on_the_sign": "yes"}, "the zinc blende phase's energy over the wurtzite phase's, in meV per formula unit": {"r²SCAN+rVV10": -5.1, "r²SCAN": -5.3, "PBEsol": -0.9, "LDA": -0.2, "HSE06": -5.3, "methods_agree_on_the_sign": "too close to tell"}, "the wurtzite phase's gap, in eV": {"r²SCAN+rVV10": -3.1, "r²SCAN": -3.05, "PBEsol": -2.81, "LDA": -2.81, "HSE06": -3.33, "methods_agree_on_the_sign": "yes"}, "the wurtzite phase's last filled and first empty levels, in eV": {"HSE06": [1.39, -1.94]}}, "phases": {"wurtzite": {"search": "PET-MAD relaxed 283 starts, of which 248 kept this phase, and r²SCAN+rVV10 refined 7.", "r²SCAN+rVV10": {"a_A": 3.202, "c_A": 4.951, "c_over_a": 1.546, "mean_u": 0.4032, "least_and_most_buckling_of_a_column_A": [0.04, 0.63], "volume_per_cation_site_A3": 21.98, "by_element": {"Al": {"coordination": 3.9, "bond_A": 1.892, "bader_charge_e": 2.49}, "Sc": {"coordination": 3.8, "bond_A": 2.06, "bader_charge_e": 1.88}, "N": {"coordination": 3.8, "bond_A": 1.909, "bader_charge_e": -2.38}}}, "r²SCAN": {"a_A": 3.205, "c_A": 4.966}, "PBEsol": {"a_A": 3.211, "c_A": 4.947}, "LDA": {"a_A": 3.187, "c_A": 4.899}, "gap_eV": {"r²SCAN+rVV10": 1.16, "r²SCAN": 1.23, "PBEsol": 0.93, "LDA": 0.92, "HSE06": 1.83}, "lowest_sites_found": [{"what": "cation vacancy", "bonded_sites": ["N", "N", "vacancy", "vacancy"], "nearest_vacancy_A": 1.9}, {"what": "cation vacancy", "bonded_sites": ["N", "N", "N", "vacancy"], "nearest_vacancy_A": 1.9}, {"what": "anion vacancy", "bonded_sites": ["Al", "Al", "Sc", "vacancy"], "nearest_vacancy_A": 1.9}, {"what": "anion vacancy", "bonded_sites": ["Al", "Sc", "vacancy", "vacancy"], "nearest_vacancy_A": 1.9}]}, "layered hexagonal (held flat)": {"r²SCAN+rVV10": {"a_A": 3.364, "c_A": 4.222, "c_over_a": 1.255, "mean_u": 0.5, "least_and_most_buckling_of_a_column_A": [0.0, 0.0], "volume_per_cation_site_A3": 20.69, "by_element": {"Al": {"coordination": 4.4, "bond_A": 1.946, "bader_charge_e": 2.51}, "Sc": {"coordination": 4.6, "bond_A": 2.083, "bader_charge_e": 1.87}, "N": {"coordination": 4.4, "bond_A": 1.964, "bader_charge_e": -2.4}}}, "r²SCAN": {"a_A": 3.368, "c_A": 4.23}, "PBEsol": {"a_A": 3.373, "c_A": 4.219}, "LDA": {"a_A": 3.347, "c_A": 4.178}, "gap_eV": {"r²SCAN+rVV10": 1.48, "r²SCAN": 1.54, "PBEsol": 1.16, "LDA": 1.18, "HSE06": 2.16}, "last_filled_and_first_empty_levels'_shifts_from_the_wurtzite_phase_eV": {"HSE06": [-0.11, 0.22]}}, "rock salt": {"search": "PET-MAD relaxed 251 starts, of which 251 kept this phase, and r²SCAN+rVV10 refined 7.", "r²SCAN+rVV10": {"a_A": 4.136, "volume_per_cation_site_A3": 17.69, "by_element": {"Al": {"coordination": 5.6, "bond_A": 2.029, "bader_charge_e": 2.53}, "Sc": {"coordination": 5.6, "bond_A": 2.133, "bader_charge_e": 1.88}, "N": {"coordination": 5.6, "bond_A": 2.044, "bader_charge_e": -2.41}}}, "r²SCAN": {"a_A": 4.142}, "PBEsol": {"a_A": 4.14}, "LDA": {"a_A": 4.105}, "gap_eV": {"r²SCAN+rVV10": 1.82, "r²SCAN": 1.91, "PBEsol": 1.5, "LDA": 1.47, "HSE06": 2.55}, "last_filled_and_first_empty_levels'_shifts_from_the_wurtzite_phase_eV": {"HSE06": [-0.43, 0.28]}, "lowest_sites_found": [{"what": "cation vacancy", "bonded_sites": ["N", "N", "N", "N", "vacancy", "vacancy"], "nearest_vacancy_A": 2.1}, {"what": "cation vacancy", "bonded_sites": ["N", "N", "N", "N", "vacancy", "vacancy"], "nearest_vacancy_A": 2.1}, {"what": "anion vacancy", "bonded_sites": ["Al", "Al", "Sc", "Sc", "vacancy", "vacancy"], "nearest_vacancy_A": 2.1}, {"what": "anion vacancy", "bonded_sites": ["Al", "Al", "Al", "Al", "vacancy", "vacancy"], "nearest_vacancy_A": 2.1}]}, "zinc blende": {"search": "PET-MAD relaxed 251 starts, of which 251 kept this phase, and r²SCAN+rVV10 refined 7.", "r²SCAN+rVV10": {"a_A": 4.458, "volume_per_cation_site_A3": 22.15, "by_element": {"Al": {"coordination": 3.9, "bond_A": 1.887, "bader_charge_e": 2.48}, "Sc": {"coordination": 3.8, "bond_A": 2.078, "bader_charge_e": 1.88}, "N": {"coordination": 3.7, "bond_A": 1.905, "bader_charge_e": -2.38}}}, "r²SCAN": {"a_A": 4.465}, "PBEsol": {"a_A": 4.464}, "LDA": {"a_A": 4.428}, "gap_eV": {"r²SCAN+rVV10": 1.24, "r²SCAN": 1.3, "PBEsol": 1.01, "LDA": 1.02, "HSE06": 1.9}, "last_filled_and_first_empty_levels'_shifts_from_the_wurtzite_phase_eV": {"HSE06": [-0.5, -0.43]}, "lowest_sites_found": [{"what": "cation vacancy", "bonded_sites": ["N", "N", "N", "vacancy"], "nearest_vacancy_A": 1.9}, {"what": "cation vacancy", "bonded_sites": ["N", "N", "N", "vacancy"], "nearest_vacancy_A": 1.9}, {"what": "anion vacancy", "bonded_sites": ["Al", "Al", "Al", "vacancy"], "nearest_vacancy_A": 1.9}, {"what": "anion vacancy", "bonded_sites": ["Al", "Sc", "Sc", "vacancy"], "nearest_vacancy_A": 1.9}]}}, "r²SCAN+rVV10_structure_of_the_wurtzite_phase": {"cell_A": [[9.607, 0.0, 0.0], [0.0, 11.093, 0.0], [0.0, 0.0, 9.902]], "fractional_positions": {"Al": "0.0002 0.0001 0.0037; 0.1603 0.2460 0.0058; 0.9967 0.1636 0.2565; 0.1619 0.4091 0.2545; 0.9979 0.9997 0.5064; 0.1601 0.2500 0.5047; 0.0009 0.1597 0.7520; 0.1618 0.4154 0.7577; 0.0064 0.4975 0.0038; 0.1632 0.7517 0.0191; 0.9928 0.6623 0.2522; 0.1567 0.9251 0.2223; 0.9954 0.4983 0.5058; 0.1584 0.7560 0.4256; 0.9634 0.6479 0.7657; 0.3329 0.9982 0.0131; 0.5039 0.2520 0.0072; 0.3326 0.1772 0.2523; 0.5045 0.4060 0.2593; 0.5052 0.2452 0.5022; 0.3317 0.1919 0.7680; 0.3316 0.4912 0.0096; 0.4991 0.7553 0.9984; 0.5145 0.9218 0.2479; 0.5082 0.7535 0.5111; 0.8339 0.2467 0.0016; 0.6696 0.1580 0.2540; 0.6741 0.9974 0.5195; 0.8342 0.2480 0.5064; 0.6729 0.1664 0.7497; 0.8375 0.4113 0.7589; 0.6645 0.4994 0.0000; 0.8400 0.7539 0.0030; 0.8344 0.9219 0.2547; 0.6774 0.5020 0.5097; 0.8352 0.7524 0.5048; 0.6708 0.6710 0.7568; 0.8528 0.9203 0.7498", "Sc": "0.3323 0.9985 0.4516; 0.5031 0.4212 0.7419; 0.3420 0.6629 0.2341; 0.3283 0.5007 0.4919; 0.3249 0.6827 0.7500; 0.6611 0.9957 0.9642; 0.8333 0.4118 0.2453; 0.6712 0.6700 0.2469", "N": "0.9903 0.0072 0.1963; 0.1612 0.2467 0.1958; 0.9984 0.1667 0.4476; 0.1474 0.4104 0.4440; 0.0068 0.0044 0.6912; 0.1663 0.2508 0.6987; 0.9993 0.1655 0.9443; 0.1665 0.4112 0.9490; 0.0137 0.5053 0.1910; 0.1546 0.7503 0.2180; 0.9964 0.6625 0.4469; 0.1474 0.9177 0.4286; 0.0004 0.4979 0.7000; 0.0073 0.6645 0.9447; 0.1675 0.9162 0.0079; 0.3383 0.0076 0.2221; 0.5040 0.2450 0.1987; 0.3311 0.1853 0.4443; 0.5179 0.4118 0.4563; 0.4975 0.2346 0.6927; 0.3317 0.1662 0.9521; 0.4966 0.4167 0.9511; 0.3341 0.4767 0.2079; 0.5050 0.7645 0.1893; 0.3304 0.6860 0.4549; 0.5196 0.9121 0.4462; 0.3145 0.5023 0.6999; 0.5057 0.7281 0.6968; 0.3280 0.6618 0.9749; 0.4787 0.9124 0.9558; 0.6729 0.0001 0.1925; 0.8326 0.2362 0.1922; 0.6695 0.1631 0.4488; 0.8345 0.4150 0.4549; 0.6924 0.0070 0.7075; 0.8379 0.2529 0.6980; 0.6655 0.1845 0.9391; 0.8379 0.4179 0.9539; 0.6521 0.4934 0.1890; 0.8496 0.7579 0.1911; 0.6714 0.6654 0.4562; 0.8343 0.9146 0.4481; 0.6892 0.5068 0.7025; 0.8380 0.7513 0.6965; 0.6717 0.6683 0.9516; 0.8533 0.9079 0.9391"}}, "run_times": ["one phase's search with PET-MAD, and its r²SCAN+rVV10 relaxations in our DFT code, 6 runs (92 atoms): 723 to 2,874 s each on 8 vCPUs (AMD EPYC, Intel Xeon).", "one route's r²SCAN+rVV10 relaxations and elastic bands in our DFT code, with starts and steps from PET-MAD (92 atoms): 635 s on 8 vCPUs (AMD EPYC).", "r²SCAN+rVV10 single points in our DFT code, with a search for lower electronic states and Bader charges (92 atoms): 2,148 s on 8 vCPUs (Intel Xeon).", "the phases, bands and saddle relaxed again in r²SCAN, in our DFT code, with steps from PET-MAD (92 atoms): 1,745 s on 8 vCPUs (Intel Xeon).", "r²SCAN single points in our DFT code, with a search for lower electronic states (92 atoms): 316 s on 8 vCPUs (AMD EPYC).", "the phases, bands and saddle relaxed again in PBEsol, in our DFT code, with steps from PET-MAD (92 atoms): 596 s on 8 vCPUs (Intel Xeon).", "PBEsol single points in our DFT code, with a search for lower electronic states (92 atoms): 104 s on 8 vCPUs (Intel Xeon).", "the phases, bands and saddle relaxed again in LDA, in our DFT code, with steps from PET-MAD (92 atoms): 826 s on 8 vCPUs (Intel Xeon).", "LDA single points in our DFT code, with a search for lower electronic states (92 atoms): 60 s on 8 vCPUs (Intel Xeon).", "HSE06 single points in our DFT code, with a search for lower electronic states (92 atoms): 2,678 s on 16 vCPUs (Intel Xeon)."]}